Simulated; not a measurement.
{"material": "amorphous Fe₇₃B₁₅Ta₁₂", "nominal_atomic_percent": {"B": 15.0, "Fe": 73.0, "Ta": 12.0}, "how_its_cells_were_made": "The learned potential PET-OMat-S 1.0 cooled 4 melts of about 100 atoms (starting temperature 3700 to 4100 K) at 100 to 110 K/ps, with its pressure corrected to DFT's, to 45% of their starting temperature, and then to 300 K in a few ps. VASP, in r²SCAN at one k-point, with collinear spin from a ferromagnetic start, then relaxed each glass's atoms and volume at 0 K. So fast a quench leaves more disorder than a real glass has, and the composition may really crystallise or unmix.", "cell": "Number 1 of 4. One cell's values scatter about the glass's.", "atoms_in_the_cell": {"B": 14, "Fe": 71, "Ta": 12}, "structure": {"method": "A learned potential's quench, relaxed in r²SCAN by VASP.", "cubic_cell_side_angstrom": 10.421, "positions_angstrom": {"B": [[4.25, 5.71, 0.52], [7.4, 9.2, 7.03], [0.84, 5.39, 2.26], [7.17, 8.8, 10.21], [4.67, 8.29, 5.12], [0.25, 9.4, 0.89], [1.17, 4.58, 3.75], [7.68, 3.16, 5.98], [5.34, 1.74, 1.09], [4.08, 2.11, 5.09], [5.15, 8.94, 3.49], [4.6, 3.18, 6.38], [0.74, 5.49, 9.7], [7.6, 6.05, 7.36]], "Fe": [[6.06, 2.5, 4.89], [5.92, 7.01, 3.59], [2.14, 1.77, 9.14], [6.5, 2.42, 7.64], [9.83, 6.16, 8.04], [5.05, 9.05, 10.21], [8.81, 7.71, 6.37], [9.56, 10.31, 2.6], [0.69, 3.15, 5.27], [7.43, 4.52, 0.79], [3.08, 2.13, 0.9], [2.69, 1.35, 3.78], [4.09, 7.13, 9.17], [3.0, 3.89, 4.67], [0.63, 0.65, 4.77], [4.68, 0.97, 9.65], [6.97, 2.45, 10.0], [1.54, 10.05, 2.59], [7.28, 4.36, 3.87], [6.22, 4.57, 6.3], [6.08, 6.83, 0.55], [4.63, 1.1, 6.98], [2.05, 6.36, 0.72], [9.3, 2.22, 6.65], [5.54, 6.88, 6.52], [3.06, 7.74, 6.44], [6.44, 7.78, 8.51], [6.79, 0.03, 8.71], [7.88, 6.26, 2.26], [4.03, 7.39, 1.9], [9.84, 5.93, 3.89], [9.88, 5.93, 0.94], [7.5, 6.3, 5.11], [6.87, 2.71, 2.2], [9.1, 4.78, 6.0], [1.0, 3.62, 0.52], [8.08, 6.43, 9.71], [4.65, 2.4, 2.98], [3.07, 8.68, 3.88], [8.99, 2.01, 1.35], [2.7, 10.09, 5.84], [5.12, 9.21, 7.06], [4.96, 3.62, 0.47], [6.99, 0.64, 6.13], [4.18, 3.01, 8.56], [9.0, 10.05, 5.3], [2.37, 8.91, 0.47], [9.38, 4.21, 9.97], [0.85, 2.46, 2.79], [2.61, 2.38, 6.58], [5.48, 5.06, 2.33], [2.92, 4.66, 9.71], [8.7, 8.49, 8.67], [0.88, 1.02, 7.16], [8.74, 8.23, 1.0], [6.65, 8.84, 5.12], [0.69, 8.44, 4.55], [4.05, 6.12, 4.68], [0.65, 10.01, 9.26], [4.72, 0.16, 4.7], [8.93, 10.32, 10.36], [6.53, 8.69, 1.93], [1.83, 6.71, 8.41], [9.02, 0.09, 7.61], [2.08, 6.55, 3.5], [0.24, 7.73, 9.92], [0.46, 7.74, 2.18], [8.17, 4.07, 8.03], [9.46, 4.08, 2.46], [6.8, 0.31, 0.78], [0.84, 1.02, 0.79]], "Ta": [[6.88, 0.35, 3.34], [0.88, 3.91, 7.93], [8.6, 8.17, 3.68], [9.72, 1.95, 9.19], [2.97, 9.7, 8.47], [0.6, 8.69, 7.1], [5.86, 5.1, 8.9], [1.09, 5.93, 5.81], [4.17, 10.3, 1.92], [3.03, 4.43, 2.19], [3.53, 5.17, 7.14], [8.87, 2.18, 4.18]]}}, "density": {"method": "The volume that VASP's r²SCAN gave after the learned potential's quench.", "known_error": "Against 31 measured amorphous metals it was 3% high on average, and its root-mean-square error in a change was 9%.", "g_per_cm3": 9.23}}